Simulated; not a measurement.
{"formula": "Cu3VTe2S2", "space_group": "Cmm2", "property": "infrared spectrum", "method": {"name": "r²SCAN, from the harmonic vibrations at Γ and the Born charges", "program": "dft", "known_error": "In our tests of r²SCAN on 200 measured infrared and Raman lines of 41 crystals, half of the frequencies were within 1.6% and nine in ten within 7%, soft ones worst, but no intensity was compared with a measurement."}, "notes": ["By symmetry, the optical modes are 3A2, seen in Raman spectra alone; and 6A1 + 6B1 + 6B2, seen in both Raman and infrared spectra.", "Only a few kinds of bond are examined in naming a mode's motion, so it may also stretch others.", "The lines are at their harmonic, transverse frequencies. Stability away from Γ wasn't calculated. Intensities are areas, averaged over directions and for a mole of the formula as it's written. A relative one has the largest as 100, and is null where symmetry forbids the line. Brackets give the direction of the field that is absorbed. Only the main shares of the kinetic energy are given.", "The values leave out spin–orbit coupling.", "The remaining notes are on the crystal's structure and ground state.", "r²SCAN puts Cu's and Ag's filled d levels too high, so such a compound's gap is typically 0.6 to 1.1 eV too narrow, and can close."], "values": {"infrared_active_lines": 18, "strongest_line_cm-1": 433, "its_intensity_km_per_mol": 165, "total_intensity_km_per_mol": 393, "highest_polar_longitudinal_frequency_cm-1": 439, "lines": [{"frequency_cm-1": 71, "symmetry": "B1 (∥ a)", "relative_intensity": 1, "raman_active": true, "kinetic_energy": "Te 51%, Cu 45%"}, {"frequency_cm-1": 76, "symmetry": "A2", "relative_intensity": null, "raman_active": true, "kinetic_energy": "Cu 49%, Te 47%"}, {"frequency_cm-1": 85, "symmetry": "B2 (∥ b)", "relative_intensity": 0, "raman_active": true, "kinetic_energy": "Cu 73%"}, {"frequency_cm-1": 128, "symmetry": "B1 (∥ a)", "relative_intensity": 6, "raman_active": true, "kinetic_energy": "Cu 55%, Te 37%"}, {"frequency_cm-1": 135, "symmetry": "A1 (∥ c)", "relative_intensity": 7, "raman_active": true, "kinetic_energy": "Te 69%, Cu 26%"}, {"frequency_cm-1": 153, "symmetry": "B1 (∥ a)", "relative_intensity": 1, "raman_active": true, "kinetic_energy": "Cu 71%, Te 21%"}, {"frequency_cm-1": 156, "symmetry": "B2 (∥ b)", "relative_intensity": 2, "raman_active": true, "kinetic_energy": "Cu 90%"}, {"frequency_cm-1": 157, "symmetry": "A2", "relative_intensity": null, "raman_active": true, "kinetic_energy": "Te 53%, Cu 46%"}, {"frequency_cm-1": 158, "symmetry": "A1 (∥ c)", "relative_intensity": 2, "raman_active": true, "kinetic_energy": "Cu 72%, Te 16%"}, {"frequency_cm-1": 167, "symmetry": "B2 (∥ b)", "relative_intensity": 3, "raman_active": true, "kinetic_energy": "Cu 46%, Te 36%"}, {"frequency_cm-1": 173, "symmetry": "A1 (∥ c)", "relative_intensity": 0, "raman_active": true, "kinetic_energy": "Cu 51%, Te 45%"}, {"frequency_cm-1": 174, "symmetry": "B2 (∥ b)", "relative_intensity": 17, "raman_active": true, "kinetic_energy": "Cu 37%, V 33%, S 29%"}, {"frequency_cm-1": 181, "symmetry": "B1 (∥ a)", "relative_intensity": 0, "raman_active": true, "kinetic_energy": "Cu 67%, Te 31%"}, {"frequency_cm-1": 253, "symmetry": "A1 (∥ c)", "relative_intensity": 0, "raman_active": true, "kinetic_energy": "S 35%, V 32%, Te 22%"}, {"frequency_cm-1": 271, "symmetry": "B2 (∥ b)", "relative_intensity": 1, "raman_active": true, "kinetic_energy": "S 82%, Cu 18%", "motion": "stretches Cu–S"}, {"frequency_cm-1": 276, "symmetry": "B1 (∥ a)", "relative_intensity": 8, "raman_active": true, "kinetic_energy": "S 57%, Cu 25%", "motion": "stretches Cu–S"}, {"frequency_cm-1": 284, "symmetry": "A2", "relative_intensity": null, "raman_active": true, "kinetic_energy": "S 94%", "motion": "stretches Cu–S"}, {"frequency_cm-1": 300, "symmetry": "A1 (∥ c)", "relative_intensity": 0, "raman_active": true, "kinetic_energy": "S 86%", "motion": "stretches Cu–S"}, {"frequency_cm-1": 327, "symmetry": "B1 (∥ a)", "relative_intensity": 13, "raman_active": true, "kinetic_energy": "V 68%, S 19%"}, {"frequency_cm-1": 418, "symmetry": "A1 (∥ c)", "relative_intensity": 75, "raman_active": true, "kinetic_energy": "S 60%, V 38%", "motion": "stretches V–S"}, {"frequency_cm-1": 433, "symmetry": "B2 (∥ b)", "relative_intensity": 100, "raman_active": true, "kinetic_energy": "S 52%, V 47%", "motion": "stretches V–S"}]}, "structure": {"cell": {"a": 7.799, "b": 8.202, "c": 5.62}, "sites": [["Cu", "2a", 0, 0, 0], ["Cu", "4c", 0.25, 0.25, 0.4624], ["V", "2a", 0, 0, 0.4808], ["Te", "4d", 0.2679, 0, 0.7401], ["S", "4e", 0, 0.2193, 0.2539]], "relaxed_in": "r²SCAN", "starting_structure": "a calculated one, made by putting other elements into a structure from the Materials Project or the Crystallography Open Database and relaxing it with the learned potential PET-OMat"}, "ground_state": {"method": "r²SCAN", "program": "dft", "energy_above_hull_meV_per_atom": 5, "magnetic_order": "none"}, "notes_on_the_results": {"notes": ["The Born charges, as means over directions and each element's atoms, are 0.20 for Cu, 1.10 for V, −0.23 for Te and −0.62 for S. A line's dipole needn't follow from the mean Born charges, since their principal values run from −1.50 to 0.44 for Te and from −2.12 to 0.18 for S."]}, "run_times": {"this_property": ["r²SCAN DFPT Γ-point phonons, permittivity and Born charges with their ground state (8 atoms, 128 k-points, further k-points of its own for the field's response): 38 s on 16 vCPUs (AMD EPYC)."]}}